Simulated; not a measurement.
{"formula": "C15H11BrO3S", "space_group": "P-1", "property": "electric field gradients and quadrupole couplings", "method": {"name": "r²SCAN+rVV10", "program": "dft", "known_error": "In our tests on 74 crystals, 83 quadrupole couplings of various elements lay typically 10% from the measured ones, and within 25% four times in five, though small ones can be far off."}, "notes": ["The gradients are for atoms at rest. Vzz is the tensor's principal value of largest size. A coupling is the size of eQVzz/h, for the isotope's tabulated quadrupole moment Q (Stone, IAEA, INDC(NDS)-0833, 2021). A site's number counts its element's sites in the structure's order.", "Our tests had no ²H. Where water or a CH₃, NH₃ or NH₄ group turns, a measured coupling is an average, and can be far smaller.", "The remaining notes are on the crystal's structure and ground state.", "In a crystal of molecules, the gap in r²SCAN+rVV10 was typically 35 to 45% narrower than by G₀W₀ in our tests."], "caution": "Some of these results are doubtful; see the notes after them.", "structure": {"cell": {"a": 7.393, "b": 9.117, "c": 9.792, "alpha": 84.71, "beta": 88.84, "gamma": 79.14}, "sites": [["C", "2i", 0.0326, 0.485, 0.2881], ["C", "2i", 0.0304, 0.6695, 0.0895], ["C", "2i", 0.0586, 0.1988, 0.0044], ["C", "2i", 0.0591, 0.3954, 0.7991], ["C", "2i", 0.1549, 0.053, 0.3581], ["C", "2i", 0.1807, 0.9069, 0.3215], ["C", "2i", 0.2169, 0.4272, 0.2648], ["C", "2i", 0.2145, 0.6067, 0.0682], ["C", "2i", 0.2156, 0.0699, 0.4872], ["C", "2i", 0.2601, 0.7842, 0.4118], ["C", "2i", 0.2827, 0.1685, 0.6709], ["C", "2i", 0.3071, 0.4879, 0.154], ["C", "2i", 0.2963, 0.9498, 0.5792], ["C", "2i", 0.3182, 0.8033, 0.5416], ["C", "2i", 0.3375, 0.017, 0.6984], ["H", "2i", 0.0409, 0.5605, 0.6262], ["H", "2i", 0.0459, 0.8406, 0.9291], ["H", "2i", 0.0922, 0.1484, 0.2902], ["H", "2i", 0.128, 0.1058, 0.9484], ["H", "2i", 0.1636, 0.2286, 0.0676], ["H", "2i", 0.1398, 0.8873, 0.2201], ["H", "2i", 0.2898, 0.3372, 0.334], ["H", "2i", 0.2871, 0.6552, 0.9836], ["H", "2i", 0.2783, 0.6722, 0.379], ["H", "2i", 0.378, 0.7075, 0.6108], ["H", "2i", 0.4513, 0.4445, 0.1356], ["O", "2i", 0.2071, 0.2031, 0.5426], ["O", "2i", 0.352, 0.4357, 0.6617], ["O", "2i", 0.3966, 0.273, 0.8821], ["S", "2i", 0.2921, 0.3264, 0.759], ["Br", "2i", 0.4445, 0.9092, 0.8562]], "relaxed_in": "r²SCAN+rVV10", "starting_structure": "a measured one from the Crystallography Open Database"}, "values": {"sites": {"C1": {"Vzz_1e21_V_per_m2": 3.25, "asymmetry": 0.26}, "C2": {"Vzz_1e21_V_per_m2": 3.09, "asymmetry": 0.27}, "C3": {"Vzz_1e21_V_per_m2": 1.0, "asymmetry": 0.3}, "C4": {"Vzz_1e21_V_per_m2": -1.98, "asymmetry": 0.3}, "C5": {"Vzz_1e21_V_per_m2": 2.28, "asymmetry": 0.31}, "C6": {"Vzz_1e21_V_per_m2": 2.88, "asymmetry": 0.06}, "C7": {"Vzz_1e21_V_per_m2": 2.89, "asymmetry": 0.09}, "C8": {"Vzz_1e21_V_per_m2": 2.78, "asymmetry": 0.21}, "C9": {"Vzz_1e21_V_per_m2": -3.61, "asymmetry": 0.66}, "C10": {"Vzz_1e21_V_per_m2": 2.99, "asymmetry": 0.13}, "C11": {"Vzz_1e21_V_per_m2": 3.08, "asymmetry": 0.08}, "C12": {"Vzz_1e21_V_per_m2": 3.62, "asymmetry": 0.07}, "C13": {"Vzz_1e21_V_per_m2": 1.76, "asymmetry": 0.82}, "C14": {"Vzz_1e21_V_per_m2": 2.73, "asymmetry": 0.3}, "C15": {"Vzz_1e21_V_per_m2": -2.12, "asymmetry": 0.84}, "H1": {"Vzz_1e21_V_per_m2": 2.83, "asymmetry": 0.05, "isotope": "2H", "quadrupole_coupling_size_MHz": 0.195, "highest_NQR_line_MHz": 0.149}, "H2": {"Vzz_1e21_V_per_m2": 2.79, "asymmetry": 0.04, "isotope": "2H", "quadrupole_coupling_size_MHz": 0.192, "highest_NQR_line_MHz": 0.146}, "H3": {"Vzz_1e21_V_per_m2": 2.92, "asymmetry": 0.07, "isotope": "2H", "quadrupole_coupling_size_MHz": 0.202, "highest_NQR_line_MHz": 0.155}, "H4": {"Vzz_1e21_V_per_m2": 2.79, "asymmetry": 0.04, "isotope": "2H", "quadrupole_coupling_size_MHz": 0.193, "highest_NQR_line_MHz": 0.146}, "H5": {"Vzz_1e21_V_per_m2": 2.79, "asymmetry": 0.03, "isotope": "2H", "quadrupole_coupling_size_MHz": 0.193, "highest_NQR_line_MHz": 0.146}, "H6": {"Vzz_1e21_V_per_m2": 2.91, "asymmetry": 0.06, "isotope": "2H", "quadrupole_coupling_size_MHz": 0.201, "highest_NQR_line_MHz": 0.154}, "H7": {"Vzz_1e21_V_per_m2": 2.9, "asymmetry": 0.06, "isotope": "2H", "quadrupole_coupling_size_MHz": 0.2, "highest_NQR_line_MHz": 0.153}, "H8": {"Vzz_1e21_V_per_m2": 2.87, "asymmetry": 0.08, "isotope": "2H", "quadrupole_coupling_size_MHz": 0.199, "highest_NQR_line_MHz": 0.153}, "H9": {"Vzz_1e21_V_per_m2": 2.87, "asymmetry": 0.06, "isotope": "2H", "quadrupole_coupling_size_MHz": 0.198, "highest_NQR_line_MHz": 0.152}, "H10": {"Vzz_1e21_V_per_m2": 2.84, "asymmetry": 0.05, "isotope": "2H", "quadrupole_coupling_size_MHz": 0.197, "highest_NQR_line_MHz": 0.15}, "H11": {"Vzz_1e21_V_per_m2": 2.92, "asymmetry": 0.05, "isotope": "2H", "quadrupole_coupling_size_MHz": 0.202, "highest_NQR_line_MHz": 0.154}, "O1": {"Vzz_1e21_V_per_m2": 15.0, "asymmetry": 0.43, "isotope": "17O", "quadrupole_coupling_size_MHz": 9.3, "highest_NQR_line_MHz": 2.7}, "O2": {"Vzz_1e21_V_per_m2": 11.6, "asymmetry": 0.24, "isotope": "17O", "quadrupole_coupling_size_MHz": 7.2, "highest_NQR_line_MHz": 2.14}, "O3": {"Vzz_1e21_V_per_m2": 12.0, "asymmetry": 0.17, "isotope": "17O", "quadrupole_coupling_size_MHz": 7.4, "highest_NQR_line_MHz": 2.21}, "S": {"Vzz_1e21_V_per_m2": 2.88, "asymmetry": 0.15, "isotope": "33S", "quadrupole_coupling_size_MHz": 4.84, "highest_NQR_line_MHz": 2.43}, "Br": {"Vzz_1e21_V_per_m2": 81.8, "asymmetry": 0.12, "Vzz_axis": "towards a neighbouring C", "isotope": "79Br", "quadrupole_coupling_size_MHz": 610, "highest_NQR_line_MHz": 306}}}, "ground_state": {"method": "r²SCAN+rVV10", "program": "dft", "energy_above_hull_meV_per_atom": 270, "magnetic_order": "none"}, "notes_on_the_results": {"notes": ["By Löwdin's projections, Br's p orbital along the axis of Vzz holds 1.14 electrons, and the two across it 1.93 each on average. These counts move charge from anions to cations, so they compare only between sites with like neighbours, and to about 0.03 electron. In our tests such counts followed large changes of a gradient, but not always those of about 10%.", "Where the asymmetry is near 1, Vzz's sign and axis say little.", "The remaining notes are on the crystal's structure and ground state.", "Its volume ends 6% smaller than in the measured structure from which it began. The calculation leaves out thermal and zero-point expansion."]}, "run_times": {"this_property": ["r²SCAN+rVV10 single point with electric field gradients (62 atoms, 60 k-points): 33 s on 16 vCPUs (Intel Xeon).", "r²SCAN+rVV10 single point (62 atoms, 60 k-points): 82 s on 16 vCPUs (Intel Xeon).", "Together these used 31 vCPU-minutes."]}}